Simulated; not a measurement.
{"formula": "BaHfSeS2", "space_group": "P4/mmm", "property": "refractive index and optical absorption", "method": {"name": "r²SCAN+rVV10 by independent particles, moved to HSE06's gap, without excitons, local fields, phonons or spin–orbit coupling", "program": "dft", "known_error": "In our tests on 54 crystals with direct gaps over 1.2 eV, it missed the refractive index measured below the gap by 3% on average, while Abbe numbers were about a quarter too high, and absorption near the edge was often only half the measured."}, "notes": ["The onsets share the error of HSE06's gap. In our tests on 150 semiconductors to which it gave 1 to 4 eV, HSE06 missed the measured gap by 0.3 eV on average, and was up to about 1 eV too narrow in ionic ones.", "The remaining notes are on the crystal's structure and ground state.", "With spin–orbit coupling a gap in r²SCAN+rVV10 is usually too narrow, so it needn't be nearer the real one than the gap without."], "caution": "Some of these results are doubtful; see the notes after them.", "structure": {"cell": {"a": 4.964, "c": 5.233}, "sites": [["Ba", "1a", 0, 0, 0], ["Hf", "1d", 0.5, 0.5, 0.5], ["Se", "1c", 0.5, 0.5, 0], ["S", "2e", 0, 0.5, 0.5]], "relaxed_in": "r²SCAN+rVV10", "starting_structure": "a calculated one from the Alexandria database"}, "values": {"refractive_index_at_long_wavelengths": 2.84, "electronic_permittivity": 8.09, "refractive_index_at_589_nm": 3.44, "refractive_index_at_589_nm_by_polarisation": {"across c": 3.45, "along c": 3.41}, "birefringence_at_long_wavelengths": 0.005, "birefringence_at_589_nm": 0.042, "abbe_number": null, "onset_of_direct_absorption_at_1_per_μm_eV": 1.68, "onset_above_band_gap_eV": 0.42, "onset_of_direct_absorption_at_10_per_μm_eV": 2.17, "direct_absorption_at_589_nm_per_μm": 8.5, "efficiency_of_an_ideal_solar_cell_0.5_μm_thick_by_direct_absorption_percent": 20.8}, "ground_state": {"method": "r²SCAN+rVV10", "program": "dft", "energy_above_hull_meV_per_atom": 58, "magnetic_order": "none"}, "notes_on_the_results": {"notes": ["Every transition is moved up by 0.41 eV, which makes the least direct gap 1.57 eV, as in HSE06. The band gap in HSE06 is 1.26 eV, and without phonons nothing is absorbed between the two.", "The transition across r²SCAN+rVV10's least direct gap, at Γ, is allowed: its Kane energy 2|p|²/m is 1.94 eV, as a mean over polarisations (2.9 across c and 0.00 along c). That is summed over the 2 transitions within about 0.03 eV of the lowest. Another strong transition lies only 0.13 eV higher, and isn't counted.", "Some polarisation reaches 1 per μm at 1.63 eV, and at 1.72 eV all of them do, a spread of 0.08 eV. By axis, it is first reached at 1.63 eV across c and 1.72 eV along c.", "Up to 9 eV, the mean ε₂, smoothed by 0.1 eV, has peaks of 9.8 at 4.1 eV, 6.8 at 5.9 eV and 6.8 at 7.3 eV.", "Light of 589 nm lies above the direct gap, so the index there is the real part of a complex one, which we haven't tested and which can change fast with the wavelength. The mean index doesn't rise from 656 nm to 486, where it is 3.37 and 3.27, so it has no Abbe number.", "Sunlight (AM1.5G) offers 37.2 mA/cm² above the band gap of 1.26 eV, of which a film 500 nm thick on a mirror, with no reflection at its front, absorbs 23.8 by direct transitions. With only the radiative loss of a perfect absorber with that gap, a film's efficiency would be 20.8%. With so indirect a gap a real film also absorbs with a phonon's help, as silicon does, and could be far more efficient.", "Spin–orbit coupling, which is left out, narrows the least direct gap by 0.16 eV, and may move the onsets by as much. The absorption at 589 nm could then be much stronger.", "The remaining notes are on the crystal's structure and ground state.", "At its size, the gap in r²SCAN+rVV10 is typically 20 to 40% too narrow, by our tests, and can be under half the real one."]}, "run_times": {"this_property": ["HSE06 single point with band energies (5 atoms, 108 k-points, bands at 6 k-points): 14 s on 16 vCPUs (AMD EPYC).", "r²SCAN+rVV10 single point with independent-particle optics (5 atoms, 250 k-points, 67 bands, k·p interpolation between the k-points): 38 s on 4 vCPUs (AMD EPYC).", "r²SCAN+rVV10 single point with independent-particle optics (5 atoms, 250 k-points, 1 k-point for the optics, 19 empty bands): 15 s on 4 vCPUs (AMD EPYC).", "Together these used 7.3 vCPU-minutes."]}}